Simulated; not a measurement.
{"formula": "FeRh4Ga5", "space_group": "P4/mmm", "property": "relaxed structure and formation energy", "method": {"name": "r²SCAN", "program": "dft", "known_error": "On magnetic metals in our tests, it missed measured formation enthalpies by 0.08 eV per atom and volumes by 2% on average. Its competing phases and elements may have used any of our builds. Put on one zero, their energies agreed within 0.13 meV per atom in nine of ten, but about one magnetic run in fifty ended in another state."}, "notes": ["A learned potential took the relaxation's first steps, and DFT finished it. No distortion of lower symmetry was looked for, except any that an order of spins or orbitals brings, so the crystal may be unstable against one.", "The hull is built from a list of measured and predicted phases of these elements, in the same method. Most of those were relaxed by a learned potential and then loosely by DFT, which in a few left the potential's cell as it was.", "In our tests the cohesive energies of 22 transition metals missed by 0.4 eV per atom on average, and a compound carries its elements' errors in proportion.", "The states at the Fermi level are averaged over about 0.1 eV.", "A label such as Rh1 counts that element's sites, in the structure's order.", "The formation energy is relative to ferromagnetic bcc Fe, fcc Rh and α-Ga.", "Our list of phases has no other structure of this formula, so none was compared.", "r²SCAN puts the magnetic metals Cr, Fe and Co too low in energy beside many of their compounds, so one that has been made can seem unstable, most of all where that element is among its competing phases. In our tests, the formation energies of CoSb, Co₂P, Zr₂Co, HfCo₂, FeGe, FeSi and Cr₃Si lay about 0.1 to 0.2 eV per atom above measured ones, but those of Pt's alloys with Cr or Fe (CrPt₃, FePt, FePt₃ and Fe₃Pt) lay about as far below.", "r²SCAN can give a metal moments that are too large, or that the real one lacks, and can choose the wrong order."], "caution": "Some of these results are doubtful; see the notes after them.", "structure": {"cell": {"a": 2.973, "c": 15.145}, "sites": [["Fe", "1a", 0, 0, 0], ["Rh", "2g", 0, 0, 0.1999], ["Rh", "2g", 0, 0, 0.4003], ["Ga", "1d", 0.5, 0.5, 0.5], ["Ga", "2h", 0.5, 0.5, 0.097], ["Ga", "2h", 0.5, 0.5, 0.2985]], "relaxed_in": "r²SCAN", "before_relaxation": {"source": "a calculated one from the Alexandria database", "space_group": "P4/mmm", "cell": {"a": 3.007, "c": 15.02}, "sites": [["Fe", "1a", 0, 0, 0], ["Rh", "2g", 0, 0, 0.1957], ["Rh", "2g", 0, 0, 0.3985], ["Ga", "1d", 0.5, 0.5, 0.5], ["Ga", "2h", 0.5, 0.5, 0.0895], ["Ga", "2h", 0.5, 0.5, 0.2948]]}}, "values": {"formation_energy_eV_per_atom": -0.578, "energy_above_hull_meV_per_atom": 44, "cohesive_energy_eV_per_atom": 4.64, "band_gap_eV": 0.0, "states_at_fermi_level_per_eV_per_atom": 0.28, "unenhanced_sommerfeld_coefficient_mJ_per_K2_per_mol_of_atoms": 0.67, "density_g_per_cm3": 10.12, "volume_Å3_per_atom": 13.39, "magnetic_order": "antiferromagnetic", "kind_of_order_is_decided_in_this_method": true, "net_moment_μB_per_formula_unit": 0.0, "dimensions_of_bonding": 3, "is_polar": false, "nearest_neighbours_Å": {"Fe–Ga": 2.57, "Rh–Ga": 2.58}, "neighbours": {"Fe": "8 Ga at 2.57 Å, 4 Fe at 2.97 Å and 2 Rh at 3.03 Å", "Rh1": "8 Ga (4 at 2.58 and 4 at 2.62 Å), 5 Rh (4 at 2.97 and 1 at 3.03 Å) and 1 Fe at 3.03 Å", "Rh2": "8 Ga (4 at 2.59 and 4 at 2.61 Å) and 6 Rh (4 at 2.97, 1 at 3.02 and 1 at 3.03 Å)", "Ga1": "8 Rh at 2.59 Å and 6 Ga (4 at 2.97 and 2 at 3.05 Å)", "Ga2": "4 Fe at 2.57 Å, 4 Rh at 2.62 Å and 6 Ga (1 at 2.94, 4 at 2.97 and 1 at 3.05 Å)", "Ga3": "8 Rh (4 at 2.58 and 4 at 2.61 Å) and 6 Ga (4 at 2.97 and 2 at 3.05 Å)"}, "lowest_mixture_of_other_formulas": [{"formula": "RhGa", "space_group": "Pm-3m", "share_of_atoms": 0.6, "formation_energy_eV_per_atom": -0.727, "structure_is_from": "the Materials Project"}, {"formula": "Rh3Ga5", "space_group": "P-1", "share_of_atoms": 0.267, "formation_energy_eV_per_atom": -0.633, "structure_is_from": "the Materials Project"}, {"formula": "Fe3Ga", "space_group": "Pm-3m", "share_of_atoms": 0.133, "formation_energy_eV_per_atom": -0.126, "structure_is_from": "the Materials Project"}], "energy_above_that_mixture_meV_per_atom": 44}, "notes_on_the_results": {"notes": ["In its magnetic order, a distortion strains the crystal by up to 0.4%, which is averaged out in the structure that is given.", "Its electrons could fill whole bands, but these overlap the next by at least 0.94 eV."]}, "run_times": {"relaxation_and_ground_state": ["The learned potential PET-OMat, first guess at the structure, which DFT may not use (10 atoms): 9 s on 4 vCPUs (Intel Xeon).", "r²SCAN single point, 7 runs (10 atoms): from 15 s (507 k-points, light settings) to 40 s (676 k-points, spin-polarised) on 4 vCPUs (AMD EPYC), summing to 3.0 min.", "r²SCAN single point, 11 runs (spin-polarised): from 10 s (20 atoms, 200 k-points, light settings) to 86 s (40 atoms, 288 k-points) on 16 vCPUs (AMD EPYC), summing to 6.4 min.", "r²SCAN relaxation, 5 runs: from 11 s (10 atoms, 324 k-points, 6 steps) to 57 s (40 atoms, 91 k-points, spin-polarised, 5 steps) on 16 vCPUs (AMD EPYC), summing to 2.2 min.", "r²SCAN single point with band energies (20 atoms, 576 k-points, bands at 174 k-points, spin-polarised): 80 s on 16 vCPUs (AMD EPYC).", "Together these used 2.9 vCPU-hours."]}}